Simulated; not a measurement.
{"formula": "VNi6Zn5", "space_group": "Cmmm", "property": "plasma frequency and Fermi velocity", "method": {"name": "r²SCAN", "program": "The DFT code and BoltzTraP2 26.3.1", "known_error": "In our tests on 28 metals, its plasma frequencies missed the measured ones by 13% in the median and were mostly too high, most of all in the magnets Fe and FeSn, at 1.7 and 2.6 times the measured."}, "notes": ["BoltzTraP2 interpolated the bands from 1672 irreducible k-points. The sums over the Fermi surface are at 300 K, without spin–orbit coupling. The plasma frequency is Drude's, unscreened. All electrons are taken to have one mean free path λ, which isn't calculated. Correlations that make electrons heavier are left out."], "values": {"plasma_frequency_eV": 3.5, "rms_fermi_velocity_1e5_m_per_s": 3.19, "resistivity_times_mean_free_path_1e-16_ohm_m2": 13.8, "lowest_plasma_frequency_eV": 2.39, "highest_plasma_frequency_eV": 4.32, "resistivity_times_mean_free_path_along_best_axis_1e-16_ohm_m2": 9.25, "resistivity_times_mean_free_path_along_worst_axis_1e-16_ohm_m2": 29.4}, "structure": {"cell": {"a": 4.122, "b": 12.366, "c": 5.477}, "sites": [["V", "2a", 0, 0, 0], ["Ni", "4l", 0, 0.5, 0.2438], ["Ni", "8n", 0, 0.1628, 0.2497], ["Zn", "2d", 0, 0, 0.5], ["Zn", "4i", 0, 0.3319, 0], ["Zn", "4j", 0, 0.3332, 0.5]], "relaxed_in": "r²SCAN", "starting_structure": "a calculated one from the Alexandria database"}, "ground_state": {"method": "r²SCAN", "program": "dft", "energy_above_hull_meV_per_atom": 30, "magnetic_order": "none"}, "notes_on_the_results": {"notes": ["The plasma frequency is 4.32 eV along a, 3.51 along b and 2.39 along c, with a root mean square of 3.50. On their own k-mesh, these sums have 0.54 states per eV and atom at the Fermi level.", "The resistivity times λ is 9.25 × 10⁻¹⁶ Ω m² along a, 13.3 along b and 29.4 along c, with a harmonic mean of 13.8."]}, "run_times": {"this_property": ["r²SCAN single point with band energies, 8 runs (12 atoms, 320 k-points): from 8 s (bands at 102 k-points) to 23 s (bands at 320 k-points) on 16 vCPUs (AMD EPYC), summing to 2.3 min.", "BoltzTraP2, band interpolation and Boltzmann transport, 4 runs (12 atoms, 7 bands): from 3 s (102 irreducible k-points) to 17 s (1,672 irreducible k-points) on 4 vCPUs (AMD EPYC), summing to 29 s.", "Together these used 38 vCPU-minutes."]}}